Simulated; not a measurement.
{"series": "Selective deposition: a molecule's loss from a layer of each inhibitor on Mo(110), with half a layer of O in threefold hollows (2×1), by heat", "what_changes": "the inhibitor", "about": "These values are gathered from the members' own records, and the series may have further members that aren't given here. A pair of members is compared in the methods that have both. The methods disagree on it if two put it in opposite orders, each by more than any stated margin, and it's otherwise too close to tell if one is within that margin. Signs are counted likewise. A percentage is null where the mean size is within the margin. Agreement between methods doesn't show that they're right.", "quantities": [{"quantity": "the energy of the fastest reaction's top, from the reactants, in eV", "methods_and_checks": ["Each member is the first loss from one small, full layer, of a molecule from its better-held half (or of the nearest pairs, for a disulfide). A molecule's going back as it came is left out of the losses by heat. Which sorts were searched depends on what lies near those molecules, such as a proton of the face's, so a difference between members may be their packings' doing. A lower path, or another reaction altogether, may exist. Plane-wave PAW DFT on slabs in the DFT code. Learned potentials proposed the structures, r²SCAN+rVV10 converged them, and any other method is a single point on those. Energies have no zero-point terms. The fastest of the searched reactions is taken for each member, by transition-state theory at 250 °C and 10 Pa, so its sort can change along the series. No rate can exceed the gas's collisions with a site. A star marks what is bound to the surface, and an amorphous face is one small patch, whose sites may not be typical. A product can fall back until its by-product leaves, or until a further step uses it up, which is assumed to take a second. An H atom that splits off an arriving molecule on a metal is assumed not to return. This method's transition states missed our check against measurements: r²SCAN+rVV10 put 18 of 19, mostly of small molecules on silicon and metals, lower against the gas than experiments do, and was off by 0.38 eV on average (76% of their mean size, or 3.7 decades in a rate at 250 °C), and rev-vdW-DF2 by 0.30 eV (59%). A second check judged r²SCAN+rVV10's mean errors by pass marks that we fixed beforehand. Its measurements are mostly of small molecules, and its desorptions mostly of weakly bound ones, near 200 K. The 55 free-energy barriers to desorption from metals were 22% off, mostly too high, which passes, but is no better than guessing one value for all (rev-vdW-DF2 was 30% off, mostly too low, and misses). Without Au and Ag r²SCAN+rVV10's error is 32%, which would miss. The 31 on bare oxides and graphite were 18% off, which passes (rev-vdW-DF2 was 29% off, and misses). The 20 prefactors of desorption were 1.5 decades off, mostly too high, which only just passes, but is no better than guessing one value for all. The 16 free-energy barriers to a first reaction on metals were 26% off, mostly too low, which misses (rev-vdW-DF2 was 26% off, mostly too low, and misses). The 14 free-energy barriers to a layer's decomposition on metals were 51% off, mostly too high, which misses, and is no better than guessing one value for all (rev-vdW-DF2 was 50% off, and misses). The worst was four times too high, in a perfect layer that left its fragments no free site, and 3 more layers gave no value. The 10 chances that a precursor reacts at a collision were 4.2 decades off, too high in 8, which misses, and is no better than guessing one value for all (rev-vdW-DF2 was 4.0 decades off, too high in 8, and misses). About half of those references are our estimates from the dose that saturates a face, whereas the calculation is for its best site. The 12 chances that H₂ or CH₄ reacts at a collision with a metal were 1.6 decades off, too high in 12, which passes (rev-vdW-DF2 was 1.0 decades off, too high in 10, and passes). The 43 full layers' densities were 27% off, which misses. On metals the outcome was right for 42 of 43 molecules that react on heating, and 18 of 27 that leave whole, which misses. Another 5 of its slowest cases hadn't ended. No rate was checked for a precursor of Mo, Ru or Hf, on a native oxide, or for any precursor on a layer. These are calculated steps on ideal slabs, and no forecast of whether or where a film grows, even where the methods agree. A rule that we built on such steps called 22 of 50 published cases of selective deposition rightly (44%), where always saying “no selectivity” gets 25."], "members": [{"member": "BuSH [butanethiol]", "note": "C₄H₉S* → C₄H₉* + S*. Its cell is the wider one. This scission counts as the fastest, as its top is crossed far more often than any other loss is completed. The layer is crowded, in that its weakest molecule gains 1.1 eV less than a lone one in r²SCAN+rVV10. Any one molecule's loss can relieve that, so a fast loss may only thin the layer. In C₄H₉S* → C₄H₉* + S* nothing was followed to the gas. Its products lie where the path ended, which may be far above their lowest places. So the molecule may decompose nearly as fast as it crosses that top.", "r²SCAN+rVV10": 1.01, "rev-vdW-DF2": 0.94, "optB88-vdW": 1.0}, {"member": "SiMe₃(NMe₂) [(dimethylamino)trimethylsilane]", "note": "C₃H₉Si* → CH₃* + C₂H₆Si*. Its top has no imaginary vibration among the atoms that were moved, so it's very flat, or needs more of the face to move. Its cell is the wider one. In C₃H₉Si* → CH₃* + C₂H₆Si* nothing was followed to the gas. Its products lie where the path ended, which may be far above their lowest places. So the molecule may decompose nearly as fast as it crosses that top. Only the scission of one of each molecule's Si–C bonds was searched. Its other bonds may part far sooner.", "r²SCAN+rVV10": 2.3, "rev-vdW-DF2": 2.2, "optB88-vdW": 2.28}], "agreement": {"margin": 0.03, "all methods": {"on_each_member's_sign": {"agree": 2, "disagree": 0}, "on_each_pair's_order": {"agree": 1, "disagree": 0}}, "rev-vdW-DF2 against r²SCAN+rVV10": {"on_each_member's_sign": {"agree": 2, "disagree": 0}, "on_each_pair's_order": {"agree": 1, "disagree": 0}, "mean_difference": -0.085, "mean_absolute_difference_as_percent_of_the_mean_size": 5.1, "mean_absolute_difference_in_changes_between_members_as_percent_of_their_mean_size": 2.3}, "optB88-vdW against r²SCAN+rVV10": {"on_each_member's_sign": {"agree": 2, "disagree": 0}, "on_each_pair's_order": {"agree": 1, "disagree": 0}, "mean_difference": -0.015, "mean_absolute_difference_as_percent_of_the_mean_size": 0.9, "mean_absolute_difference_in_changes_between_members_as_percent_of_their_mean_size": 0.8}}}]}